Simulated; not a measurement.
{"formula": "Y6As3P2S", "space_group": "C2/m", "property": "optical response and colour of a metal", "method": {"name": "r²SCAN", "program": "dft", "known_error": "In our tests on 21 metals, its reflectance near 633 nm missed the measured one by 4 percentage points in the median, but by 19 to 28 in copper, TiN and AuAl₂, and in an earlier test by 38 in VN."}, "notes": ["The spectrum is that of independent particles, without local fields or spin–orbit coupling. The free electrons' damping isn't calculated, but taken as 0.1 eV. The transitions between bands are smeared by 0.1 eV, and their lifetimes, which would smooth peaks and dips, are left out.", "A reflectance is a flat surface's at normal incidence, and the colour is that of its mirror reflection in daylight. They and ε are means over polarisations. The film is free-standing and has that mean ε, and the sunlight is AM1.5G. The sphere is far smaller than the wavelength, and a value for a range is a mean over photon energy.", "The lowest plasmon is taken as the first energy at which ε₁ rises through zero with an ε₂ under 2, or under 5 if that zero is sharp. The strongest peak of energy loss can lie far higher."], "structure": {"cell": {"a": 17.652, "b": 4.053, "c": 8.101, "beta": 103.26}, "sites": [["Y", "4i", 0.1675, 0, 0.5883], ["Y", "4i", 0.1684, 0, 0.08], ["Y", "4i", 0.4983, 0, 0.2474], ["As", "2a", 0, 0, 0], ["As", "4i", 0.3348, 0, 0.6658], ["P", "4i", 0.3342, 0, 0.1685], ["S", "2c", 0, 0, 0.5]], "relaxed_in": "r²SCAN", "starting_structure": "a calculated one from the Alexandria database"}, "values": {"unscreened_plasma_energy_of_free_electrons_eV": 3.41, "least_unscreened_plasma_energy_over_polarisations_eV": 3.33, "polarisation_of_plasmon_and_onset": "none, as they are those of the mean ε", "lowest_plasmon_eV": 1.01, "interband_onset_eV": null, "width_of_clear_window_above_plasmon_eV": 0.41, "reflectance_percent": {"450 nm": 33, "550 nm": 34, "633 nm": 33, "650 nm": 33}, "permittivity_at_633_nm": {"ε1": 9.7, "ε2": 7.3}, "interband_ε2": {"0.5 eV": 0.7, "0.75 eV": 0.24, "1 eV": 0.22, "1.25 eV": 0.26, "1.5 eV": 2.1, "2 eV": 7.3, "3 eV": 8.3, "5 eV": 8.7}, "colour_CIELAB": {"L*": 65, "a*": -1, "b*": 1, "C*": 1}, "sunlight_absorbed_by_an_opaque_piece_percent": 65, "daylight_through_a_10_nm_film_percent": 44, "width_of_hyperbolic_range_eV": 0.0, "absorption_of_a_small_sphere_in_water_um2_per_um3": {"400 to 700 nm": 11, "700 to 1350 nm": 5.2}, "mean_interband_ε2_from_800_to_2500_nm": 0.52}, "ground_state": {"method": "r²SCAN", "program": "dft", "energy_above_hull_meV_per_atom": 8, "magnetic_order": "none"}, "notes_on_the_results": {"notes": ["The free electrons' plasma energy is 3.41 eV (3.5 along b, 3.4 perpendicular to the ab plane and 3.3 along a). With the transitions between bands, the lowest plasmon lies at 1.01 eV, where the mean ε₁ rises through zero and ε₂, with the free electrons' part, is 1.3.", "Up to 8 eV, the mean ε₂ of the transitions between bands has a local peak of 9.1 at 4.4 eV. It is already over 1 at 0.3 eV, the lowest energy that is looked at, so no onset is given. But it falls under 1 higher up. Counting only energies below 5 eV, it stays there longest from 0.46 eV, and that stretch ends at 1.42 eV. It stays under 1 from the plasmon up to 1.42 eV, which is a clear window of 0.41 eV.", "Between 0.5 and 5 eV, a small sphere of it in water absorbs with its most prominent peak at 0.90 eV, where its cross-section for each volume is 52 μm² per μm³ and ε is −3.4 + 1.8i for the polarisation that absorbs most. The sphere's plasmon needs ε₁ near −3.5 and a small ε₂.", "From 6.23 eV to 6.29 eV, ε₁ is negative for one polarisation and positive for another. But to count as hyperbolic it has to be larger in size than ε₂ in both, and no such range is 0.05 eV wide. Within that stretch it comes nearest at 6.25 eV, where ε is −0.09 + 8.0i at 38° from a and 0.12 + 8.4i along b."]}, "run_times": {"this_property": ["r²SCAN single point with independent-particle optics (12 atoms, 240 k-points, 120-point k-mesh for the optics, 174 bands, k·p interpolation between the k-points): 57 s on 16 vCPUs (AMD EPYC)."]}}